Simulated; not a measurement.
{"material": "amorphous Si₃₅Al₂₈B₂₀Mg₁₇ oxide", "nominal_atomic_percent": {"Al": 10.81, "B": 7.72, "Mg": 6.56, "O": 61.39, "Si": 13.51}, "how_its_cells_were_made": "The learned potential PET-MAD-S 1.6 cooled 6 melts of about 98 atoms (starting temperature 3900 to 4400 K) at 110 to 120 K/ps, with its pressure corrected to DFT's, to 45% of their starting temperature, and then to 300 K in a few ps. VASP, in r²SCAN+rVV10 without spin, then relaxed each glass's atoms and volume at 0 K. Springs kept the hot anions from pairing. So fast a quench leaves more disorder than a real glass has, and the composition may really crystallise or unmix.", "cell": "Number 3 of 6. One cell's values scatter about the glass's.", "atoms_in_the_cell": {"Al": 11, "B": 7, "Mg": 7, "O": 60, "Si": 13}, "structure": {"method": "A learned potential's quench, last relaxed in r²SCAN+rVV10 by our DFT code.", "cubic_cell_side_angstrom": 10.513, "positions_angstrom": {"Al": [[9.37, 8.37, 8.21], [4.94, 4.08, 5.31], [5.55, 6.97, 5.09], [10.33, 6.12, 5.99], [3.18, 6.85, 10.01], [10.4, 8.53, 5.11], [9.09, 6.62, 2.85], [4.3, 1.55, 4.33], [0.43, 3.16, 6.98], [7.6, 4.63, 0.0], [4.79, 1.97, 9.12]], "B": [[6.91, 2.44, 5.91], [8.98, 4.19, 2.24], [5.95, 6.9, 0.36], [6.65, 8.38, 7.39], [10.39, 2.95, 4.03], [6.97, 0.66, 10.19], [2.82, 0.15, 2.52]], "Mg": [[8.42, 0.94, 4.23], [7.92, 8.37, 0.21], [8.07, 0.75, 7.97], [1.15, 1.18, 5.0], [6.32, 4.25, 2.69], [4.57, 9.61, 0.71], [3.31, 9.2, 4.41]], "O": [[3.88, 2.61, 0.37], [1.51, 8.09, 4.3], [0.8, 9.94, 5.86], [5.75, 2.53, 5.14], [6.18, 0.58, 0.83], [2.06, 3.2, 2.25], [5.73, 5.32, 4.45], [9.96, 3.91, 3.19], [8.92, 9.43, 4.52], [6.49, 8.06, 4.13], [1.26, 2.71, 10.37], [3.75, 9.56, 7.3], [7.23, 3.63, 6.53], [10.2, 6.39, 1.59], [9.69, 10.11, 7.87], [4.87, 1.42, 2.73], [2.24, 0.74, 1.42], [5.99, 7.45, 6.7], [2.64, 0.69, 3.84], [8.87, 3.84, 0.96], [9.73, 4.72, 6.84], [0.64, 3.21, 5.18], [7.66, 8.11, 8.25], [6.09, 3.93, 0.56], [7.1, 10.41, 3.13], [7.95, 10.31, 9.95], [8.34, 8.15, 2.29], [5.93, 8.22, 0.62], [3.94, 4.52, 6.55], [3.2, 6.24, 8.38], [1.59, 9.85, 8.58], [2.75, 4.86, 0.03], [4.33, 4.49, 2.08], [4.79, 1.51, 7.38], [3.63, 3.29, 4.29], [9.72, 7.76, 9.84], [7.89, 4.62, 8.83], [1.83, 3.97, 8.16], [3.53, 9.54, 2.43], [3.67, 8.53, 9.77], [10.11, 7.69, 6.77], [1.69, 7.31, 0.2], [7.3, 2.39, 2.84], [3.92, 0.44, 9.59], [1.15, 1.51, 7.08], [7.65, 1.33, 5.99], [0.25, 5.29, 9.8], [8.07, 5.17, 2.75], [3.8, 7.32, 4.9], [10.14, 1.62, 3.85], [2.4, 5.58, 3.47], [7.2, 6.34, 0.28], [6.58, 1.6, 9.27], [9.37, 2.56, 7.81], [4.47, 3.88, 9.0], [1.53, 5.96, 5.87], [4.69, 0.04, 5.2], [6.36, 9.8, 7.28], [9.69, 6.83, 4.49], [4.77, 6.14, 0.16]], "Si": [[7.67, 8.93, 3.55], [1.43, 4.22, 9.8], [2.3, 6.69, 4.66], [2.38, 2.27, 0.96], [3.42, 4.73, 7.99], [6.39, 1.17, 2.34], [0.22, 6.74, 0.14], [0.69, 10.5, 7.4], [4.96, 0.01, 6.8], [4.47, 4.31, 0.34], [8.48, 3.91, 7.58], [3.05, 4.2, 3.03], [3.19, 9.72, 8.82]]}}, "density": {"method": "The volume that VASP's r²SCAN+rVV10 gave after the learned potential's quench.", "known_error": "It was 4% from the measured density (root mean square) in 45 oxide glasses and dense films.", "g_per_cm3": 2.67}, "thermal_conductivity": {"method": "Calculated by the harmonic theory of Allen and Feldman, in r²SCAN+rVV10 without spin, by our plane-wave PAW DFT code. That relaxed the cell's atoms again at its volume, to 0.003 eV/Å, and found its force constants by perturbation theory, at 500 eV and Γ. They were interpolated to 4×4×4 wavevectors, with the long-ranged forces of the Born charges. A mode's diffusivity sums its couplings to the others by the heat flux, and we gave that sum's delta function a Gaussian's standard deviation of 1.6 meV, which is four spacings of the lower half of the modes. The modes have Bose–Einstein statistics, and the structure is frozen at every temperature. Anharmonicity, the long free paths of sound waves, any electrons' heat and a film's interfaces are left out.", "known_error": "It usually reads low, and it failed its check on films. For about 55 bulk oxide glasses at room temperature, it gave a median 0.8 of the measured value, and 0.65 to 1.1 for eight in ten. About a quarter of those were measured as diffusivities, which we multiplied by our own heat capacities. For 19 oxide and nitride films the median was 0.8 too, but that range was 0.5 to 1.6, and it predicted the changes between one laboratory's films no better than assuming none. In–Zn and In–Ga–Zn oxides read 0.45 to 0.75, and no oxide of Hf or Zr could be checked. Other temperatures are nearly unchecked, and the cold values can be much lower still, as Si₃N₄'s was at 100 K.", "at_300_k_w_per_m_k": 0.972, "along_x_y_and_z_at_300_k_w_per_m_k": [0.919, 1.0, 0.992], "by_temperature_w_per_m_k": {"100 K": 0.446, "150 K": 0.649, "200 K": 0.793, "250 K": 0.897, "300 K": 0.972, "400 K": 1.07, "500 K": 1.13, "600 K": 1.17}}, "dielectric_response": {"method": "Perturbation theory in r²SCAN+rVV10 by our DFT code, on a shifted 2×2×2 mesh, with the ions' part from the harmonic modes at Γ. One soft mode can dominate that part in a cell.", "known_error": "These weren't themselves checked against measurements. In 356 oxide cells both constants were a median 2% above those of a method in VASP, whose static constant erred by about 25% against measured oxides. That one was 1.6 to 1.8 times too high for five of nine films with much La or Zr, and only 0.4 to 0.6 of the four highest measured constants, those of Nb₂O₅, SrTa₂O₆, LaLuO₃ and a bismuth borate.", "electronic_dielectric_constant": 2.49, "static_dielectric_constant": 5.82, "mean_born_charges_e": {"Al": 2.76, "B": 2.11, "Mg": 2.03, "O": -1.67, "Si": 3.16}}, "run_times": ["r²SCAN+rVV10 relaxation, perturbation theory with a field and Allen–Feldman sums in our DFT code (98 atoms): 360 s on 16 vCPUs (AMD EPYC)."]}